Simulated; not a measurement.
{"formula": "Cd5TeS4", "space_group": "I-4m2", "property": "point defect", "of": {"defect": "interstitial H"}, "method": {"name": "r²SCAN+rVV10 supercell at one k-point, searched from several starting structures in PBEsol, corrected for its size, and set against HSE06's band edges", "program": "VASP 6.6.1, with our DFT code for the band edges and the permittivity, and pydefect 0.10.1 for the correction", "known_error": "Hydrogen's levels were 0.07 eV from measured ones on average in eight semiconductors; formation energies were 0.5 eV off for Schottky and Frenkel pairs, nearly all in halides, and a like calculation of neutral oxygen vacancies was 0.8 eV off."}, "notes": ["Charges from +1 to −1 were calculated, in a supercell of 50 atoms whose images lie 9.5 Å apart. There, at one mean-value k-point, away from Γ, VASP relaxed 13 defect structures with PBEsol, and then, with r²SCAN+rVV10, the best at each charge that the defect held. A relaxation stops, often at its first step in the second functional, once it is predicted to gain under 4 meV more in the first or 8 meV in the second, and that gain is counted. One that runs out of steps may have up to 50 meV left. The size correction (after Kumagai and Oba) uses a static permittivity of 9.4 to 9.6 by axis.", "H₂ is taken as no richer than at 1000 K and 1 bar, and all else is at 0 K. Steam and hydrogen's other gaseous compounds are counted only as solids at 0 K, so in a crystal that hydrogen reduces easily the true formation energy is higher.", "Only its likeliest places were calculated, so a lower one may have been missed. Only the nearest neighbours are listed, so longer bonds may be left out.", "The remaining notes are on the crystal's structure and ground state.", "Without spin–orbit coupling, a narrow gap in r²SCAN+rVV10 of a compound of Sb, Te, Hg or Tl can be too wide as well as too narrow.", "With spin–orbit coupling a gap in r²SCAN+rVV10 is usually too narrow, so it needn't be nearer the real one than the gap without."], "caution": "The crystal's structure or ground state is in some doubt; see the notes after the results.", "values": {"host_band_gap_eV": 1.38, "stable_charges": [1, -1], "transition_levels": [{"charges": "+1/-1", "above_valence_band_eV": 1.19, "below_conduction_band_eV": 0.19}], "formation_energy_with_fermi_level_at_valence_band_top_eV": {"+1": 0.75, "-1": 3.13}, "formation_energy_with_fermi_level_in_mid_gap_eV": 1.44, "growth_for_these_energies": {"favours_the_defect": "most", "chemical_potentials_from_elements_at_0_K_eV": {"H": -0.71}, "in_equilibrium_with": ["H₂ gas at 1000 K and 1 bar"]}}, "structure": {"cell": {"a": 4.256, "c": 29.538}, "sites": [["Cd", "2a", 0, 0, 0], ["Cd", "4e", 0, 0, 0.1896], ["Cd", "4e", 0, 0, 0.4056], ["Te", "2c", 0, 0.5, 0.25], ["S", "4f", 0, 0.5, 0.0472], ["S", "4f", 0, 0.5, 0.6418]], "relaxed_in": "r²SCAN+rVV10", "starting_structure": "a calculated one from the Materials Project"}, "ground_state": {"method": "r²SCAN+rVV10", "program": "our DFT code", "energy_above_hull_meV_per_atom": 23, "magnetic_order": "none"}, "notes_on_the_results": {"notes": ["Aligned by the mean electrostatic potential, HSE06's valence-band top lies 0.24 eV below r²SCAN+rVV10's, and its conduction-band bottom 0.24 eV above r²SCAN+rVV10's, whose gap is 0.89 eV with the supercell's settings. These values leave out spin–orbit coupling, which narrows the ground state's gap by 0.15 eV. Unless it is said below, a deep level stays put while those edges move, so its depth changes by that edge's shift.", "The level (+1/−1) takes more than one electron at once (negative U), and there the charge 0 lies 0.17 eV higher by a hydrogen-like estimate.", "At a charge of +1, it has 1 S at 1.34 Å, and one Cd atom has moved 0.9 Å away from it. At a charge of −1, it has 2 Cd at 2.00 Å.", "The remaining notes are on the crystal's structure and ground state.", "Learned potentials relaxed some other structures of this formula and put them higher, and DFT didn't calculate them, so one may still be lower."]}, "run_times": {"this_property": ["Our DFT code, r²SCAN single point, 2 runs (10 atoms): 16 s (49 k-points) and 19 s (144 k-points) on 4 vCPUs.", "Our DFT code, r²SCAN single point with band energies, 2 runs (10 atoms, 100 k-points): 25 s (bands at 16 k-points) and 37 s (bands at 75 k-points) on 4 vCPUs (AMD EPYC).", "Our DFT code, HSE06 single point with band energies (10 atoms, 81 k-points, bands at 1 k-point): 1.8 min on 16 vCPUs (Intel Xeon).", "Our DFT code, r²SCAN single point with band energies (10 atoms, 81 k-points, bands at 4 k-points): 7 s on 4 vCPUs (AMD EPYC 9R45).", "Our DFT code, r²SCAN DFPT Γ-point phonons, permittivity and Born charges with their ground state (10 atoms, 100 k-points, 675-point k-mesh for the density and further k-points of its own for the field's response): 9 s on one H100 GPU.", "pydefect, finite-size charge corrections, 13 runs: 2 to 3 s each on 4 vCPUs (AMD EPYC), summing to 29 s.", "Its runs, timed or not, include those on the perfect crystal, and any on an element, but not those behind its hull of competing phases."]}}